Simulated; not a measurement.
{"formula": "Ca5MgN", "space_group": "Immm", "property": "electric field gradients and quadrupole couplings", "method": {"name": "r²SCAN+rVV10", "program": "dft", "known_error": "In our tests on 74 crystals, none a known magnet or with a U, 83 quadrupole couplings lay typically 10% from the measured ones, but small ones can be far off, and in four salts with nearly degenerate d orbitals Fe's Mössbauer splittings were mostly 1.6 to 3 times too large."}, "notes": ["The gradients are for atoms at rest. Vzz is the tensor's principal value of largest size. A coupling is the size of eQVzz/h, for the isotope's tabulated quadrupole moment Q (Stone, IAEA, INDC(NDS)-0833, 2021). A site's number counts its element's sites in the structure's order."], "caution": "Some of these results are doubtful; see the notes after them.", "structure": {"cell": {"a": 5.052, "b": 7.186, "c": 11.94}, "sites": [["Ca", "2a", 0, 0, 0], ["Ca", "8l", 0, 0.2616, 0.3613], ["Mg", "2d", 0.5, 0, 0.5], ["N", "2b", 0, 0.5, 0.5]], "relaxed_in": "r²SCAN+rVV10", "starting_structure": "a calculated one from the Alexandria database"}, "values": {"sites": {"Ca1": {"Vzz_1e21_V_per_m2": -6.27, "asymmetry": 0.27, "isotope": "43Ca", "quadrupole_coupling_size_MHz": 6.18, "highest_NQR_line_MHz": 1.31}, "Ca2": {"Vzz_1e21_V_per_m2": -4.53, "asymmetry": 0.1, "isotope": "43Ca", "quadrupole_coupling_size_MHz": 4.47, "highest_NQR_line_MHz": 0.958}, "Mg": {"Vzz_1e21_V_per_m2": 0.89, "asymmetry": 0.75, "isotope": "25Mg", "quadrupole_coupling_size_MHz": 4.29, "highest_NQR_line_MHz": 1.18}, "N": {"Vzz_1e21_V_per_m2": 1.02, "asymmetry": 0.51, "Vzz_axis": "along a (towards a neighbouring Ca)", "isotope": "14N", "quadrupole_coupling_size_MHz": 0.504, "highest_NQR_line_MHz": 0.442}}}, "ground_state": {"method": "r²SCAN+rVV10", "program": "dft", "energy_above_hull_meV_per_atom": 76, "magnetic_order": "ferromagnetic", "kind_of_order_is_decided_in_this_method": false}, "notes_on_the_results": {"notes": ["The run for the nuclei lost most of the crystal's weak moments, so its values aren't those of the magnetic state.", "By Löwdin's projections, N's p orbital along the axis of Vzz holds 1.44 electrons, and the two across it 1.47 each on average. These counts move charge from anions to cations, so they compare only between sites with like neighbours, and to about 0.03 electron. In our tests an imbalance of under 0.2 electron followed the gradient poorly.", "At Ca1, Ca2 and Mg, a coarser mesh of k-points may change the gradient by up to a quarter, or by 0.04 × 10²¹ V/m² where it is small.", "The remaining notes are on the crystal's structure and ground state.", "The crystal's relaxation began in space group C2/c with 14 atoms in the primitive cell, and ended within 0.03 Å of the higher symmetry of space group Immm.", "The magnetic order is undecided, since a rougher run with opposed spins, which are slight within the atomic spheres, ended near or below parallel spins and wasn't followed up. DFT often gives a metal weak moments that the real one lacks, so this one's may not be real."]}, "run_times": {"this_property": ["r²SCAN+rVV10 single point with electric field gradients, 2 runs (14 atoms, spin-polarised): 2.3 min (240 k-points) and 8.5 min (486 k-points) on 16 vCPUs (AMD EPYC).", "r²SCAN+rVV10 single point, 2 runs (14 atoms, 240 k-points, spin-polarised): 2.3 to 2.6 min each on 16 vCPUs (AMD EPYC).", "Together these used 4.2 vCPU-hours."]}}